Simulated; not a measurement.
{"subject": "A step of wet etching: the Ge–Cl bond of Ge(OH)₃–Cl, attacked in water by F⁻, with 3 further water molecules", "context": "The molecule can be a dissolved product of etching. The etchant is met in ammonium fluoride and buffered HF. Clusters and etchants are crossed systematically, so this needn't be a workable etch, and one step's rate isn't a film's etch rate.", "cluster_smiles": "[OH][Ge:1]([OH])([OH])[Cl:2]", "etchant_smiles": "[F-:3]", "numbered_atoms": "1 is the centre, 2 leaves it, and 3 or an atom like it attacks. Protons on N, O, S and halogens are free to move, so the names are of the starting forms.", "total_charge": -1, "method": {"search": "A learned potential (OrbMol-v2), with a correction for the solvent that we fitted to DFT, searched at random for the complexes, intermediates and saddles, with protons passing directly or by way of the other molecules. It kept only paths on which the named etchant breaks the named bond, though a water may bind the centre too, and which leave the cluster's other bonds whole. So an attack by another of the molecules, on another bond or on a capping group may be faster. Most of that search ran on a quicker network that we taught to copy the potential, which then refined the lowest. All structures are closed shells, so no path by way of radicals, or of the solid's own electrons and holes, was searched.", "structures_and_vibrations": "B3LYP-D4 in PySCF, in a C-PCM continuum of water with SMD's radii (but at least 2 Å for metals), then converged the lowest candidates, followed each saddle downhill to both its ends by relaxations in short steps, and gave the vibrations, by differences of its forces. Its basis is def2-SVP on H to F, and def2-TZVP on heavier atoms without the main groups' f functions, with diffuse functions on N, chalcogens and halogens. Every structure, vibration and energy here is from DFT or beyond. ", "energies": "Final energies are single points by PySCF, in the def2-TZVPD basis with density fitting, in SMD's continuum of water at 25 °C, with SMD18's radii for Br and I and at least 2 Å for each metal. Elements past Kr have def2's scalar-relativistic core potentials, and there is no other relativity, no spin–orbit coupling and no counterpoise correction. The second continuum is C-PCM, with 1.2 times the van der Waals radii (1.32 Å for H, and at least 2.4 Å for metals) and no surface tensions. The values in a vacuum are on the same structures. There most ions with two or more negative charges don't bind their last electrons, which only the basis holds in. CCSD(T) is a composite estimate of its basis limit in a vacuum, with ωB97M-V's solvation energy added: Hartree–Fock in quadruple zeta, MP2's correlation extrapolated from triple and quadruple zeta (both by PySCF), and Psi4's DLPNO-CCSD(T) less its local MP2 in triple zeta, with its normal cut-offs, but for a tight one on pairs and looser ones on triples. The bases are jun-cc-pV(n+d)Z for H, B to F and Al to Cl, cc-pwCVnZ for the d block, and aug-cc-pwCVnZ less its highest diffuse shell for the heavier p block, with core potentials from Cu on. The d block's outer cores and the heavier p block's d shells are correlated, and other cores are frozen. On 14 small reactions of ours, the local approximation was 0.014 eV (0.6% of their mean size) from canonical CCSD(T) on average, and at most 0.04 eV (3%), and bound every complex a little too weakly.", "charges_and_bond_orders": "Charges, Wiberg's bond orders (both in intrinsic atomic orbitals) and frontier levels are ωB97M-V's in SMD. Atoms are numbered by their lines in that point's own structure, and angles are in degrees.", "free_energies": "A free energy adds to each method's energy the zero-point and thermal terms of a rigid rotor and harmonic oscillator, with Grimme's free-rotor entropy for soft modes, at 1 mol/L. Each state is the lowest arrangement that was found for it, with no symmetry number or entropy of conformers, so values are for one bond. Changes of conformer and of hydrogen bonds, the moves of protons away from an intermediate's centre or within the reactants' and products' complexes, and a metal's uptake of water are all taken to be fast.", "barriers_and_rates": "The barrier is the largest rise in free energy along the path, from the separate reactants, their complex, or any intermediate that is reached before that rise's top. B3LYP-D4, with estimated thermal terms, judges which minima off the path are so reached. But where such a minimum seemed deep enough to raise the barrier, and its way in lay within about 30 kJ/mol of that top, ωB97M-V at 25 °C settles it for all methods. Every method's barrier is along the path that is lowest by ωB97M-V, which needn't be its own lowest. Rates are Eyring's, with no tunnelling or recrossing. The continuum is that of pure water at 25 °C at every temperature, which is a rough stand-in for a hot or concentrated bath, and its own entropy is counted in the energy. Bringing molecules together costs a gas's entropy here, so a barrier from the separate reactants probably grows too fast with temperature, by roughly 15 kJ/mol in 100 K, and these rates give no reliable activation energy."}, "known_errors": "These calculations missed their check against measurements, in every method. On 31 measured rates of molecules in water, ωB97M-V's barriers are 13 kJ/mol (17%) off on average, which is over a hundredfold in rate. It orders 49 of 53 clearly different pairs of molecules' rates rightly, but its differences are about as far off as the measured ones are large. Against 19 etch rates of Si, Ge and their compounds, each taken as one site's barrier, it's 27 kJ/mol (30%) off, and orders only 16 of 21 clear pairs rightly, so it doesn't predict selectivities. Its 22 activation energies are 30 kJ/mol (51%) too low on average. No molecule tested an oxidation, fluoride's attack on Si, or any bond of Si or Ge but Si–O, and nothing tested HfO₂, ZrO₂, a low-k film or any III–V compound but AlN. In our own tests, three new searches in place of the one, with an earlier and less thorough way of following them up, moved 102 barriers by 4 kJ/mol (6%) on average, 13 of them by over 10, and by at most 26. Converging and vibrating the structures again in a triple-zeta basis on every atom moved 21 smaller cases' barriers by 1.2 kJ/mol (1.4%) on average, and by at most 4. The forces leave out the grid's response. Adding it, on a finer grid, moved 34 structures' free energies by 0.3 kJ/mol on average (0.4% of a typical barrier), and by at most 3.", "separate_reactants": {"about": "The zero of every level is the cluster alone at 1 mol/L, and the etchant together with its waters at 1 mol/L, each in the continuum.", "cluster": {"centre": "Ge2", "centre's_charge": 1.64, "centre's_neighbours": [{"atoms": "Ge2–Cl5", "group": "Cl, which leaves", "length_ang": 2.171, "bond_order": 0.84, "charge": -0.35, "hydrogen_bonds_accepted": 0}, {"atoms": "Ge2–O1", "group": "OH", "length_ang": 1.762, "bond_order": 0.8, "charge": -0.85, "hydrogen_bonds_accepted": 0, "angle_from_the_leaving_atom": 112}, {"atoms": "Ge2–O3", "group": "OH", "length_ang": 1.767, "bond_order": 0.79, "charge": -0.86, "hydrogen_bonds_accepted": 0, "angle_from_the_leaving_atom": 110}, {"atoms": "Ge2–O4", "group": "OH", "length_ang": 1.772, "bond_order": 0.78, "charge": -0.86, "hydrogen_bonds_accepted": 0, "angle_from_the_leaving_atom": 109}], "highest_filled_eV": -11.541, "lowest_empty_eV": 0.35}, "etchant_with_its_waters": {"molecules": "F⁻ + 3 H₂O", "highest_filled_eV": -11.043, "imaginary_modes_counted_as_real_per_cm": ["44i"]}}, "mechanism": "associative: the centre takes a new group, and the bond breaks afterwards", "lowest_path_found": [{"point": "the reactants' complex", "molecules": "GeH₃O₃Cl + F⁻ + 3 H₂O", "free_energy_at_25_C_kJ_per_mol": {"ωB97M-V": 11.3, "PBE0-D3(BJ)": 4.6, "r²SCAN-D4": 0.0, "LC-ωPBE-D3(BJ)": 13.8, "CCSD(T)": 14.0, "ωB97M-V in C-PCM": -1.7}, "energy_without_thermal_terms_by_ωB97M-V_kJ_per_mol": -63.5, "centre": "Ge2", "centre's_charge": 1.6, "centre's_neighbours": [{"atoms": "Ge2–Cl5", "group": "Cl, which leaves", "length_ang": 2.169, "bond_order": 0.85, "charge": -0.36, "hydrogen_bonds_accepted": 0}, {"atoms": "Ge2–O1", "group": "OH", "length_ang": 1.768, "bond_order": 0.8, "charge": -0.9, "hydrogen_bonds_accepted": 0, "angle_from_the_leaving_atom": 106}, {"atoms": "Ge2–O3", "group": "OH", "length_ang": 1.768, "bond_order": 0.8, "charge": -0.9, "hydrogen_bonds_accepted": 0, "angle_from_the_leaving_atom": 106}, {"atoms": "Ge2–O4", "group": "OH", "length_ang": 1.768, "bond_order": 0.8, "charge": -0.9, "hydrogen_bonds_accepted": 0, "angle_from_the_leaving_atom": 106}]}, {"point": "saddle 1", "what": "Between the two ends of its descents, Ge2–F6 forms.", "unstable_mode_per_cm": "119i", "that_mode_mostly_changes": ["Ge2–F6"], "free_energy_at_25_C_kJ_per_mol": {"ωB97M-V": 21.6, "PBE0-D3(BJ)": 23.9, "r²SCAN-D4": 14.1, "LC-ωPBE-D3(BJ)": 30.6, "CCSD(T)": 28.7, "ωB97M-V in C-PCM": 7.6}, "energy_without_thermal_terms_by_ωB97M-V_kJ_per_mol": -53.9, "centre": "Ge2", "centre's_charge": 1.6, "centre's_neighbours": [{"atoms": "Ge2–Cl5", "group": "Cl, which leaves", "length_ang": 2.217, "bond_order": 0.76, "charge": -0.42, "hydrogen_bonds_accepted": 0}, {"atoms": "Ge2–O1", "group": "OH", "length_ang": 1.785, "bond_order": 0.76, "charge": -0.88, "hydrogen_bonds_accepted": 0, "angle_from_the_leaving_atom": 98}, {"atoms": "Ge2–O3", "group": "OH", "length_ang": 1.771, "bond_order": 0.8, "charge": -0.88, "hydrogen_bonds_accepted": 0, "angle_from_the_leaving_atom": 98}, {"atoms": "Ge2–O4", "group": "OH", "length_ang": 1.768, "bond_order": 0.79, "charge": -0.89, "hydrogen_bonds_accepted": 0, "angle_from_the_leaving_atom": 103}, {"atoms": "Ge2–F6", "group": "F", "length_ang": 2.486, "bond_order": 0.14, "charge": -0.68, "hydrogen_bonds_accepted": 2, "angle_from_the_leaving_atom": 170}]}, {"point": "intermediate 1", "what": "an adduct", "molecules": "GeH₃O₃ClF⁻ + 3 H₂O", "free_energy_at_25_C_kJ_per_mol": {"ωB97M-V": -16.4, "PBE0-D3(BJ)": -10.7, "r²SCAN-D4": -20.9, "LC-ωPBE-D3(BJ)": -3.7, "CCSD(T)": -7.9, "ωB97M-V in C-PCM": -31.5}, "energy_without_thermal_terms_by_ωB97M-V_kJ_per_mol": -94.1, "centre": "Ge2", "centre's_charge": 1.66, "centre's_neighbours": [{"atoms": "Ge2–Cl5", "group": "Cl, which leaves", "length_ang": 2.405, "bond_order": 0.54, "charge": -0.56, "hydrogen_bonds_accepted": 0}, {"atoms": "Ge2–O1", "group": "OH", "length_ang": 1.793, "bond_order": 0.75, "charge": -0.87, "hydrogen_bonds_accepted": 0, "angle_from_the_leaving_atom": 91}, {"atoms": "Ge2–O3", "group": "OH", "length_ang": 1.802, "bond_order": 0.72, "charge": -0.84, "hydrogen_bonds_accepted": 1, "angle_from_the_leaving_atom": 91}, {"atoms": "Ge2–O4", "group": "OH", "length_ang": 1.802, "bond_order": 0.71, "charge": -0.84, "hydrogen_bonds_accepted": 1, "angle_from_the_leaving_atom": 91}, {"atoms": "Ge2–F6", "group": "F", "length_ang": 1.841, "bond_order": 0.48, "charge": -0.61, "hydrogen_bonds_accepted": 1, "angle_from_the_leaving_atom": 180}]}, {"point": "saddle 2", "what": "Between the two ends of its descents, Ge2–Cl5 breaks.", "unstable_mode_per_cm": "66i", "that_mode_mostly_changes": ["Ge2–Cl5"], "free_energy_at_25_C_kJ_per_mol": {"ωB97M-V": -7.8, "PBE0-D3(BJ)": -4.3, "r²SCAN-D4": -12.4, "LC-ωPBE-D3(BJ)": 5.0, "CCSD(T)": -2.3, "ωB97M-V in C-PCM": -30.3}, "energy_without_thermal_terms_by_ωB97M-V_kJ_per_mol": -84.2, "centre": "Ge2", "centre's_charge": 1.76, "centre's_neighbours": [{"atoms": "Ge2–Cl5", "group": "Cl, which leaves", "length_ang": 2.923, "bond_order": 0.2, "charge": -0.73, "hydrogen_bonds_accepted": 1}, {"atoms": "Ge2–O1", "group": "OH", "length_ang": 1.776, "bond_order": 0.78, "charge": -0.87, "hydrogen_bonds_accepted": 0, "angle_from_the_leaving_atom": 79}, {"atoms": "Ge2–O3", "group": "OH", "length_ang": 1.768, "bond_order": 0.78, "charge": -0.85, "hydrogen_bonds_accepted": 1, "angle_from_the_leaving_atom": 91}, {"atoms": "Ge2–O4", "group": "OH", "length_ang": 1.777, "bond_order": 0.77, "charge": -0.87, "hydrogen_bonds_accepted": 0, "angle_from_the_leaving_atom": 79}, {"atoms": "Ge2–F6", "group": "F", "length_ang": 1.779, "bond_order": 0.58, "charge": -0.6, "hydrogen_bonds_accepted": 0, "angle_from_the_leaving_atom": 172}]}, {"point": "the products' complex", "molecules": "GeH₃O₃F + Cl⁻ + 3 H₂O", "free_energy_at_25_C_kJ_per_mol": {"ωB97M-V": -18.6, "PBE0-D3(BJ)": -20.2, "r²SCAN-D4": -25.7, "LC-ωPBE-D3(BJ)": -9.2, "CCSD(T)": -19.9, "ωB97M-V in C-PCM": -37.7}, "energy_without_thermal_terms_by_ωB97M-V_kJ_per_mol": -94.7, "centre": "Ge2", "centre's_charge": 1.83, "centre's_neighbours": [{"atoms": "Ge2–Cl5", "group": "Cl, which leaves", "length_ang": 3.975, "bond_order": 0, "charge": -0.76, "hydrogen_bonds_accepted": 3}, {"atoms": "Ge2–O1", "group": "OH", "length_ang": 1.761, "bond_order": 0.81, "charge": -0.9, "hydrogen_bonds_accepted": 0}, {"atoms": "Ge2–O3", "group": "OH", "length_ang": 1.767, "bond_order": 0.79, "charge": -0.89, "hydrogen_bonds_accepted": 0}, {"atoms": "Ge2–O4", "group": "OH", "length_ang": 1.761, "bond_order": 0.81, "charge": -0.9, "hydrogen_bonds_accepted": 0}, {"atoms": "Ge2–F6", "group": "F", "length_ang": 1.758, "bond_order": 0.63, "charge": -0.58, "hydrogen_bonds_accepted": 0}]}], "barrier": {"at_25_C_kJ_per_mol": {"ωB97M-V": 21.6, "PBE0-D3(BJ)": 23.9, "r²SCAN-D4": 14.1, "LC-ωPBE-D3(BJ)": 30.6, "CCSD(T)": 28.7, "ωB97M-V in C-PCM": 9.3}, "range_over_the_methods_kJ_per_mol": 21.3, "that_range_as_percent_of_ωB97M-V's_barrier": 99, "by_ωB97M-V_it_runs": "from the separate reactants to saddle 1", "its_parts_by_ωB97M-V_kJ_per_mol": {"energy_in_a_vacuum": -142.6, "the_continuum": 88.7, "zero_point_energy": 14.9, "thermal_enthalpy": -5.7, "minus_T_times_entropy": 66.3}, "the_same_rise_by_the_structures'_B3LYP-D4_kJ_per_mol": 24.3}, "rates": [{"celsius": 25, "barrier_by_ωB97M-V_kJ_per_mol": 21.6, "log10_of_the_rate_per_second_with_1_mol_per_L_of_etchant": {"ωB97M-V": 9.0, "PBE0-D3(BJ)": 8.6, "r²SCAN-D4": 10.3, "LC-ωPBE-D3(BJ)": 7.4, "CCSD(T)": 7.8, "ωB97M-V in C-PCM": 11.2}, "log10_of_the_dilute_rate_constant_from_the_separate_reactants_by_ωB97M-V_L_per_mol_s": 9.0}, {"celsius": 80, "barrier_by_ωB97M-V_kJ_per_mol": 33.5, "log10_of_the_rate_per_second_with_1_mol_per_L_of_etchant": {"ωB97M-V": 7.9, "PBE0-D3(BJ)": 7.6, "r²SCAN-D4": 9.0, "LC-ωPBE-D3(BJ)": 6.6, "CCSD(T)": 6.9, "ωB97M-V in C-PCM": 10.0}}], "net_reaction": {"about": "That bond's reaction with the neutral reagent, between separate molecules in the continuum with no explicit water, each at 1 mol/L but for water, which is pure. Against eight measured equilibria, ωB97M-V's net reactions are 28 kJ/mol (109%) too favourable for the four in which HF replaces a borate's OH, and 6 (47%) off on average for the rest. Against the NBS tables (Wagman et al., J. Phys. Chem. Ref. Data 11, Suppl. 2, 1982), ωB97M-V in SMD hydrates a lone HF 14 kJ/mol (43%) too weakly, and a water 4 kJ/mol (16%) too strongly, which by itself makes the side with HF too high.", "smiles": "F + [OH][Ge]([OH])([OH])[Cl] >> Cl + [OH][Ge]([OH])([OH])[F]", "free_energy_at_25_C_kJ_per_mol": {"ωB97M-V": 4.4, "PBE0-D3(BJ)": 10.8, "r²SCAN-D4": 3.9, "LC-ωPBE-D3(BJ)": 3.2, "CCSD(T)": 6.5, "ωB97M-V in C-PCM": 2.9}, "energy_without_thermal_terms_by_ωB97M-V_kJ_per_mol": 11.5}, "starts_in_the_search": 10054, "series": ["Ge(OH)₃ bound to a bridge or a halogen, in which what changes is the group that leaves", "Ge(OH)₃–Cl with each etchant"], "structures_ang": {"the separate cluster": ["O 0.590 1.147 -1.328", "Ge 0.147 0.067 -0.007", "O 0.781 -1.487 -0.559", "O -1.613 0.130 0.190", "Cl 1.104 0.650 1.852", "H 0.267 2.055 -1.202", "H 0.659 -2.202 0.088", "H -1.935 -0.360 0.966"], "the reactants' complex": ["O 1.818 0.283 1.336", "Ge 0.976 -1.262 1.164", "O -0.680 -1.220 1.782", "O 1.087 -1.930 -0.469", "Cl 2.043 -2.653 2.441", "F -1.095 1.400 -1.280", "O 0.765 -0.037 -2.320", "O -2.411 -0.464 -0.099", "O 0.228 2.333 0.717", "H 1.215 1.057 1.123", "H -1.335 -0.959 1.067", "H 0.988 -1.216 -1.167", "H 0.053 0.561 -1.945", "H 1.558 0.517 -2.383", "H -2.553 -1.172 -0.746", "H -1.927 0.259 -0.600", "H -0.324 2.003 -0.053", "H -0.405 2.500 1.432"], "saddle 1": ["O -0.856 -1.960 -0.005", "Ge -1.037 -0.641 -1.194", "O -0.035 -0.624 -2.655", "O -1.431 0.979 -0.608", "Cl -2.933 -1.329 -2.114", "F 1.115 -0.277 -0.003", "O 2.522 0.264 -2.061", "O 0.958 0.676 2.388", "O -1.702 1.097 2.077", "H 0.003 -1.778 0.426", "H 0.879 -0.273 -2.509", "H -1.566 1.001 0.380", "H 2.624 1.222 -2.162", "H 2.119 0.133 -1.158", "H 1.073 0.288 1.473", "H 1.225 -0.027 2.999", "H -0.756 0.912 2.314", "H -2.201 0.337 2.411"], "intermediate 1": ["O 2.791 1.195 0.970", "Ge 1.081 0.658 0.923", "O -0.243 1.853 0.664", "O 0.679 -1.093 1.055", "Cl 0.883 0.914 3.306", "F 1.223 0.467 -0.903", "O -1.429 -1.940 -0.594", "O -2.576 0.633 -0.429", "O 0.119 -1.147 -2.800", "H 3.056 1.391 1.884", "H -0.540 2.210 1.517", "H 0.549 -1.339 1.986", "H -0.991 -1.788 -1.460", "H -0.721 -1.717 0.050", "H -2.264 -0.297 -0.496", "H -1.796 1.107 -0.073", "H -0.367 -0.585 -3.424", "H 0.545 -0.520 -2.176"], "saddle 2": ["O 2.248 2.107 1.552", "Ge 1.885 0.745 0.471", "O 0.540 0.922 -0.663", "O 2.335 -0.908 0.942", "Cl 0.010 0.243 2.656", "F 3.211 1.004 -0.686", "O -2.669 -1.302 -0.957", "O -1.943 1.027 0.340", "O -0.152 -1.381 -2.076", "H 1.646 2.054 2.317", "H -0.372 1.022 -0.261", "H 1.730 -1.195 1.651", "H -1.800 -1.407 -1.419", "H -3.320 -1.177 -1.664", "H -2.298 0.205 -0.081", "H -1.619 0.743 1.220", "H 0.193 -0.585 -1.609", "H 0.377 -2.117 -1.732"], "the products' complex": ["O 0.555 -0.285 -2.212", "Ge -0.755 0.856 -1.923", "O -2.343 0.108 -1.722", "O -0.397 2.127 -0.759", "Cl -2.253 -1.448 0.949", "F -0.893 1.719 -3.449", "O 0.730 -1.888 -0.073", "O -0.420 1.042 1.690", "O 2.100 -0.187 1.688", "H 0.659 -0.913 -1.437", "H -2.388 -0.412 -0.875", "H -0.397 1.765 0.177", "H 1.255 -1.361 0.570", "H -0.191 -1.842 0.271", "H -1.023 0.277 1.549", "H 0.472 0.636 1.770", "H 2.484 -0.528 2.512", "H 2.807 0.334 1.275"]}, "run_times": ["search by a learned potential (OrbMol-v2) plus a model of solvation, 2 runs (10 to 18 atoms): 170 to 1,434 s each on 16 vCPUs (AMD EPYC, Intel Xeon).", "convergence of saddles, with the descents to their ends, by B3LYP-D4 in C-PCM water, in PySCF, 2 runs (18 atoms): 270 to 502 s each on 8 vCPUs (AMD EPYC, Intel Xeon).", "relaxation of the lowest candidates by B3LYP-D4 in C-PCM water, in PySCF, 3 runs (18 atoms): 177 to 309 s each on 8 vCPUs (AMD EPYC, Intel Xeon).", "vibrations by B3LYP-D4 in C-PCM water, in PySCF, 5 runs (18 atoms): 245 to 367 s each on 16 vCPUs (AMD EPYC, Intel Xeon).", "search by a learned potential (OrbMol-v2) plus a model of solvation, 4 runs (2 to 8 atoms): 9 to 186 s each on 4 vCPUs (AMD EPYC).", "relaxation of the lowest candidates by B3LYP-D4 in C-PCM water, in PySCF, 5 runs (2 to 10 atoms): 12 to 149 s each on 4 vCPUs (AMD EPYC, Intel Xeon).", "vibrations by B3LYP-D4 in C-PCM water, in PySCF, 5 runs (2 to 10 atoms): 7 to 113 s each on 4 vCPUs (AMD EPYC, Intel Xeon).", "def2-TZVPD single points in PySCF, in four functionals in SMD water, and in ωB97M-V also in C-PCM and a vacuum, 10 runs (2 to 18 atoms): 9 to 382 s each on 4 vCPUs (AMD EPYC, Intel Xeon)."]}